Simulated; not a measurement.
{"formula": "Tl3CaNi2F9", "space_group": "P-3m1", "property": "magnetic ordering temperature, exchange couplings and magnons", "method": {"name": "r²SCAN+U (U = 2.4 eV on Ni) fit to collinear orders' energies, with a classical Monte Carlo", "program": "The DFT code and UppASD 6.0.2", "known_error": "On oxides and fluorides with a U it was mostly too low, and came within a quarter of the measured ordering temperature for 7 of 9 in our first test but only 1 of 11 in a second, where it gave 0.1 to 2 times the measured one, and it was far too high for a ferromagnetic iodide."}, "notes": ["The couplings are from the energies of collinear orders, with the relaxed crystal held. 12 runs were made, in cells of up to 30 atoms. The k-meshes have 24 to 64 points.", "The Curie–Weiss temperature is much rougher than an ordering temperature, and can have the wrong sign where couplings compete.", "A coupling's neighbours are the number of such pairs that an atom of its first site has, on average.", "With the same couplings, quantum spins S would have mean-field and Curie–Weiss temperatures (S + 1)/S times as large as these classical ones.", "With a U the couplings and magnons may still be too strong. Classical spins order too low, which can hide that in the temperature.", "The values leave out spin–orbit coupling.", "The remaining notes are on the crystal's structure and ground state.", "In our tests on five chlorides and bromides, the gap in r²SCAN with a U was up to 1.5 eV too narrow. We have tested no fluoride, whose gap may be several eV too narrow.", "With spin–orbit coupling a gap in r²SCAN+U is usually too narrow, so it needn't be nearer the real one than the gap without.", "r²SCAN+U can choose the wrong magnetic order, or give one to a crystal that really has none."], "caution": "Some of these results are doubtful; see the notes after them.", "values": {"neel_temperature_K": 35, "mean_field_temperature_K": 100, "curie_weiss_temperature_K": -104, "model_keeps_the_order": true, "magnon_bandwidth_meV": 26, "fastest_magnon_speed_km_per_s": 9.4, "mean_spins_with_what_they_induce_μB": {"Ni": 2.0}, "chief_couplings": [{"pair": "Ni–Ni", "distance_Å": 4.13, "neighbours": 3, "spins": "opposed", "J_meV": -8.8}, {"pair": "Ni–Ni", "distance_Å": 5.92, "neighbours": 6, "spins": "parallel", "J_meV": -0.08}]}, "structure": {"cell": {"a": 5.922, "c": 7.317}, "sites": [["Tl", "1a", 0, 0, 0], ["Tl", "2d", "1/3", "2/3", 0.3193], ["Ca", "1b", 0, 0, 0.5], ["Ni", "2d", "1/3", "2/3", 0.8421], ["F", "3e", 0.5, 0, 0], ["F", "6i", 0.1748, 0.8252, 0.6828]], "relaxed_in": "r²SCAN+U (U = 2.4 eV on Ni)", "starting_structure": "a calculated one from the Alexandria database"}, "ground_state": {"method": "r²SCAN+U", "program": "dft", "energy_above_hull_meV_per_atom": 8, "magnetic_order": "antiferromagnetic"}, "notes_on_the_results": {"notes": ["They are fitted to E = −Σ J e·e over pairs of unit vectors, so a positive J favours parallel spins. There are 5 couplings, out to 7.3 Å, which take in those of longer bonds. Of the couplings, 3 are too small to tell from none, and taken as none. The fit misses the energies by 0.11 meV per spin, where those energies span 27 meV per spin.", "All of one atom's couplings add up to: Ni +25.9 meV. In such a sum each counts as positive where it favours this order. In the model, parallel spins lie 26 meV per spin above this order, with the structure held.", "In the model this order is stable against every small turn, so no spiral, canting or other order lies lower.", "In one direction its order has next to no stiffness, since its layers or chains are hardly coupled or since couplings cancel, and a lone layer or chain of such spins never quite orders. So the Monte Carlo's figure is only an estimate: the temperature at which the order spreads across the finite sample that was simulated, or across one of its layers. Whether and where the real crystal orders would depend on its anisotropy and on quantum fluctuations, which are left out.", "The magnons are from linear spin-wave theory without anisotropy. The long waves' speed in the slowest direction couldn't be settled."]}, "run_times": {"this_property": ["r²SCAN+U single point, 5 runs (spin-polarised): from 18 s (15 atoms, 4×4×4 k-mesh) to 30 s (30 atoms, 36 k-points) on 4 vCPUs (Intel Xeon), summing to 2.1 min.", "r²SCAN+U single point, 7 runs (30 atoms, 24 k-points, spin-polarised): 8 to 21 s each on 16 vCPUs, summing to 1.8 min.", "UppASD, classical Heisenberg Monte Carlo temperature scan with the model's ground state and spin waves (2 spins and 9 couplings per cell, supercells of some thousands of spins): 44 s on 16 vCPUs (AMD EPYC).", "Together these used 50 vCPU-minutes."]}}